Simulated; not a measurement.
{"formula": "CaScIn2", "space_group": "Fm-3m", "property": "plasma frequency and Fermi velocity", "method": {"name": "r²SCAN", "program": "The DFT code and BoltzTraP2 26.3.1", "known_error": "In our tests on 28 metals, its plasma frequencies missed the measured ones by 13% in the median and were mostly too high, most of all in the magnets Fe and FeSn, at 1.7 and 2.6 times the measured."}, "notes": ["BoltzTraP2 interpolated the bands from 84 irreducible k-points. The sums over the Fermi surface are at 300 K, without spin–orbit coupling. The plasma frequency is Drude's, unscreened. All electrons are taken to have one mean free path λ, which isn't calculated. Correlations that make electrons heavier are left out."], "structure": {"cell": {"a": 7.368}, "sites": [["Ca", "4a", 0, 0, 0], ["Sc", "4b", 0.5, 0.5, 0.5], ["In", "8c", 0.25, 0.25, 0.25]], "relaxed_in": "r²SCAN", "starting_structure": "a calculated one from the Alexandria database"}, "values": {"plasma_frequency_eV": 4.48, "rms_fermi_velocity_1e5_m_per_s": 6.16, "resistivity_times_mean_free_path_1e-16_ohm_m2": 15.8}, "ground_state": {"method": "r²SCAN", "program": "dft", "energy_above_hull_meV_per_atom": 80, "magnetic_order": "none"}, "notes_on_the_results": {"notes": ["On their own k-mesh, these sums have 0.51 states per eV and atom at the Fermi level."]}, "run_times": {"this_property": ["r²SCAN single point with band energies, 3 runs (4 atoms, 432 k-points): from 7 s (bands at 35 k-points) to 19 s (bands at 320 k-points) on 4 vCPUs (Intel Xeon), summing to 34 s.", "BoltzTraP2, band interpolation and Boltzmann transport, 2 runs (4 atoms, 3 bands): 4 s (35 irreducible k-points) and 5 s (84 irreducible k-points) on 4 vCPUs (AMD EPYC).", "Together these used 2.9 vCPU-minutes."]}}